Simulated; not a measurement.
{"formula": "Cd3ZnTe4", "space_group": "P-43m", "property": "point defect", "of": {"defect": "interstitial H"}, "method": {"name": "HSE06 supercell at one k-point, with the atoms relaxed from where r²SCAN+rVV10 left them after a search in PBEsol, and corrected for its size, with r²SCAN+rVV10's changes of energy in a larger supercell of 96 atoms", "program": "VASP 6.6.1, with our DFT code for the band gap and the permittivities, and pydefect 0.10.1 for the correction", "known_error": "Hydrogen's levels were 0.09 eV from measured ones on average in eight semiconductors; those tests had no larger supercell and no relaxation in the hybrid."}, "notes": ["Charges from +1 to −1 were calculated, in a supercell of 48 atoms whose images lie 11.1 Å apart. There, at one mean-value k-point, away from Γ, VASP relaxed 13 defect structures with PBEsol, and then, with r²SCAN+rVV10, the best at each charge that the defect held. A relaxation stops, often at its first step in the second functional, once it is predicted to gain under 4 meV more in the first or 8 meV in the second, and that gain is counted. One that runs out of steps may have up to 50 meV left. The size correction (after Kumagai and Oba) uses a static permittivity of 10.5.", "Only its likeliest places were calculated, so a lower one may have been missed. Only the nearest neighbours are listed, so longer bonds may be left out.", "The remaining notes are on the crystal's structure and ground state.", "The gap in r²SCAN+rVV10 is typically 20 to 30% too narrow, by our tests.", "With spin–orbit coupling a gap in r²SCAN+rVV10 is usually too narrow, so it needn't be nearer the real one than the gap without."], "structure": {"cell": {"a": 6.406}, "sites": [["Cd", "3c", 0, 0.5, 0.5], ["Zn", "1a", 0, 0, 0], ["Te", "4e", 0.2393, 0.2393, 0.2393]], "relaxed_in": "r²SCAN+rVV10", "starting_structure": "an ordered model of a disordered alloy, made by putting other elements into a structure from the Materials Project or the Crystallography Open Database and relaxing it with the learned potential PET-OMat"}, "values": {"host_band_gap_eV": 1.71, "stable_charges": [1, -1], "transition_levels": [{"charges": "+1/-1", "above_valence_band_eV": 1.2, "below_conduction_band_eV": 0.51}]}, "ground_state": {"method": "r²SCAN+rVV10", "program": "our DFT code", "energy_above_hull_meV_per_atom": 8, "magnetic_order": "none"}, "notes_on_the_results": {"notes": ["VASP then relaxed the perfect cell and four of the defect's structures in HSE06, on the same lattice but without dispersion forces. The perfect cell's atoms moved by up to 0.01 Å, which gained 0.01 eV, and the defect's structures were given the same moves beforehand. The valence-band top is the perfect cell's highest level, moved by r²SCAN's step from its k-point to the true top, and the gap of 1.7 eV is HSE06's by our DFT code. These values leave out spin–orbit coupling, which narrows the ground state's gap by 0.26 eV.", "With r²SCAN+rVV10, VASP also relaxed the states that are stable or nearly so in a larger supercell, of 96 atoms whose images lie 15.7 Å apart, and corrected them likewise. That changed their energies by 0.00 eV at +1, +0.01 eV at 0 and −0.01 eV at −1. HSE06 wasn't run in that cell, and its energies at those charges are given the same changes.", "As the Fermi level rises through the gap, the defect's charge goes from +1 to −1. (+1/−1) lies 1.20 eV above the valence-band top and 0.51 eV below the conduction-band bottom. It takes more than one electron at once (negative U), and there the charge 0 lies 0.43 eV higher.", "Counting from the valence-band top, the study from r²SCAN+rVV10's energies, in the same gap, has (+1/−1) at 1.02 eV.", "At a charge of +1, it has 1 Te at 1.69 Å. At a charge of −1, it has 1 Zn at 1.61 Å, and one Zn atom has moved 1.3 Å towards it.", "The defect's own relaxation in HSE06 gained 0.02 eV at +1, 0.02 eV at 0 and 0.00 eV at −1.", "From H₂ gas at 1000 K and 1 bar, whatever else that would form, H⁺ costs 1.04 eV with the Fermi level at the valence-band top.", "The following capture's numbers are only for information, and aren't settled, since one of its two states isn't counted as stable. At a charge of 0 the defect can capture an electron from the conduction-band bottom, which frees 0.94 eV. The atoms then rearrange, by 16.7 amu^½ Å in mass-weighted distance, and give 1.48 eV to phonons, which is more than that, so it gives off no light. Of that relaxation, 0.08 eV is the correction for the cell's size, mostly for the ions' polarisation beyond it. The motion and its forces are only those within the cell. An atom moves by 1.5 Å or more, so that distance is too long if a like site lies nearer. By the forces that set off that motion, the phonons' mean energy is 72 meV, and so the Huang–Rhys factor is 21. The two states' parabolas cross 0.05 eV up, which is the classical barrier to capture without light. Any error in HSE06's gap passes into these energies. This capture is at the level (0/−1), 0.78 eV above the valence-band top and 0.94 eV below the conduction-band bottom. That isn't among the levels above, since the state at a charge of 0 misses being stable by 0.43 eV where it comes nearest. In that state, with one unpaired electron and 69% of the atoms' spin on one Te and one Zn, it has 1 Zn at 1.66 Å, and one Te atom has moved 0.8 Å away from it."]}, "run_times": {"this_property": ["Our DFT code, r²SCAN single point, 2 runs (8 atoms): 6 s (32 k-points) and 8 s (128 k-points) on 4 vCPUs (AMD EPYC).", "Our DFT code, r²SCAN single point with band energies, 3 runs (8 atoms): from 8 s (32 k-points, bands at 19 k-points) to 10 s (5×5×5 k-mesh, bands at 4 k-points) on 4 vCPUs (AMD EPYC), summing to 26 s.", "Our DFT code, HSE06 single point with band energies (8 atoms, 54 k-points, bands at 1 k-point): 37 s on 16 vCPUs (AMD EPYC).", "Our DFT code, r²SCAN DFPT Γ-point phonons, permittivity and Born charges with their ground state (8 atoms, 5×5×5 k-mesh, 7×7×7 k-mesh for the density and further k-points of its own for the field's response): 77 s on 16 vCPUs (AMD EPYC).", "pydefect, finite-size charge corrections, 25 runs: 2 to 3 s each on 4 vCPUs, summing to 53 s.", "Its runs, timed or not, include those on the perfect crystal, and the semilocal search for the defect's structures."]}}